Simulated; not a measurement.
{"formula": "PdPtCuGa", "space_group": "F-43m", "property": "relaxed structure and formation energy", "method": {"name": "r²SCAN", "program": "our DFT code", "known_error": "On alloys and other crystals with few anions or none in our tests, it missed measured formation enthalpies by 0.05 eV per atom and volumes by 1.5% on average. Its competing phases and elements may have used any of our builds. Put on one zero, their energies agreed within 0.13 meV per atom in nine of ten, but about one magnetic run in fifty ended in another state."}, "notes": ["A learned potential took the relaxation's first steps, and DFT finished it. No distortion of lower symmetry was looked for, except any that an order of spins or orbitals brings, so the crystal may be unstable against one.", "The values with spin–orbit coupling rest on a further run, with no atom moved. All the others leave it out. In our tests on six compounds, our DFT code and VASP differed by 0.01 eV per atom on average in the coupling's effect on the formation energy.", "The hull is built from a list of measured and predicted phases of these elements, in the same method. Most of those were relaxed by a learned potential and then loosely by DFT, which in a few left the potential's cell as it was.", "In our tests the cohesive energies of 22 transition metals missed by 0.4 eV per atom on average, and a compound carries its elements' errors in proportion.", "The states at the Fermi level are averaged over about 0.1 eV.", "The formation energy is relative to fcc Pd (ferromagnetic in r²SCAN, unlike the real metal; the moments lower that metal by about 10 meV per Pd atom), fcc Pt, fcc Cu and α-Ga."], "caution": "Some of these results are doubtful; see the notes after them.", "values": {"formation_energy_eV_per_atom": -0.497, "energy_above_hull_meV_per_atom": 24, "cohesive_energy_eV_per_atom": 4.63, "band_gap_eV": 0.0, "states_at_fermi_level_per_eV_per_atom": 0.4, "unenhanced_sommerfeld_coefficient_mJ_per_K2_per_mol_of_atoms": 0.94, "density_g_per_cm3": 13.07, "volume_Å3_per_atom": 13.81, "magnetic_order": "none", "formation_energy_with_spin_orbit_eV_per_atom": -0.48, "band_gap_with_spin_orbit_eV": 0.0, "states_at_fermi_level_with_spin_orbit_per_eV_per_atom": 0.4, "dimensions_of_bonding": 3, "is_polar": false, "nearest_neighbours_Å": {"Pd–Cu": 2.62, "Pd–Ga": 2.62, "Pt–Cu": 2.62}, "neighbours": {"Pd": "4 Cu at 2.62 Å, 4 Ga at 2.62 Å and 6 Pt at 3.02 Å", "Pt": "4 Cu at 2.62 Å, 4 Ga at 2.62 Å and 6 Pd at 3.02 Å", "Cu": "4 Pt at 2.62 Å, 4 Pd at 2.62 Å and 6 Ga at 3.02 Å", "Ga": "4 Pd at 2.62 Å, 4 Pt at 2.62 Å and 6 Cu at 3.02 Å"}, "lowest_mixture_of_other_formulas": [{"formula": "Pd2Ga", "space_group": "Pnma", "share_of_atoms": 0.375, "formation_energy_eV_per_atom": -0.645, "structure_is_from": "the Materials Project"}, {"formula": "Pt2CuGa", "space_group": "I4/mmm", "share_of_atoms": 0.375, "formation_energy_eV_per_atom": -0.521, "structure_is_from": "OQMD"}, {"formula": "Pt2Cu5Ga", "space_group": "Pbam", "share_of_atoms": 0.25, "formation_energy_eV_per_atom": -0.285, "structure_is_from": "Alexandria"}], "energy_above_that_mixture_meV_per_atom": 11}, "structure": {"cell": {"a": 6.045}, "sites": [["Pd", "4a", 0, 0, 0], ["Pt", "4b", 0.5, 0.5, 0.5], ["Cu", "4c", 0.25, 0.25, 0.25], ["Ga", "4d", 0.75, 0.75, 0.75]], "relaxed_in": "r²SCAN", "before_relaxation": {"source": "a calculated one from the Alexandria database", "space_group": "F-43m", "cell": {"a": 6.12}, "sites": [["Pd", "4a", 0, 0, 0], ["Pt", "4b", 0.5, 0.5, 0.5], ["Cu", "4c", 0.25, 0.25, 0.25], ["Ga", "4d", 0.75, 0.75, 0.75]]}}, "notes_on_the_results": {"notes": ["In a separate calculation of its elastic constants at 0 K, a strain lowered the structure's energy, so it came out mechanically unstable. These values are for it undistorted.", "The crystal lies 24 meV per atom above another structure of this formula, one from our own calculations in space group I-4m2. That structure has a formation energy of −0.521 eV per atom and 13.8 Å³ per atom, and is listed with 4 atoms in its primitive cell. On its own mesh of k-points, that structure's gap is zero in r²SCAN.", "No lower state came from starting with parallel or opposed spins."]}, "run_times": {"relaxation_and_ground_state": ["The learned potential PET-MAD, first guess at the structure, which DFT may not use (4 atoms): 17 s on 4 vCPUs (Intel Xeon).", "Our DFT code, r²SCAN single point, 7 runs: from 6 s (4 atoms, 8×8×8 k-mesh, light settings) to 20 s (8 atoms, 256 k-points, spin-polarised, light settings) on 4 vCPUs (Intel Xeon), summing to 85 s.", "Our DFT code, r²SCAN relaxation, 2 runs (4 atoms): 6 s (9×9×9 k-mesh, 5 steps) and 30 s (16×16×16 k-mesh, 4 steps) on 4 vCPUs (Intel Xeon).", "Our DFT code, r²SCAN single point with band energies (4 atoms, 9×9×9 k-mesh, bands at 132 k-points): 11 s on 4 vCPUs (Intel Xeon).", "Our DFT code, r²SCAN single point with density of states (4 atoms, 14×14×14 k-mesh): 15 s on 4 vCPUs (Intel Xeon).", "Our DFT code, r²SCAN+SOC single point with density of states (4 atoms, 14×14×14 k-mesh): 8 s on 16 vCPUs (AMD EPYC).", "Together these used 13 vCPU-minutes."]}}